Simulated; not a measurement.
{"formula": "GdYI6", "space_group": "C2", "property": "orbital make-up of the electronic states", "method": {"name": "r²SCAN+rVV10, with Löwdin's projections of the states", "program": "our DFT code", "known_error": "In our tests on 61 crystals, our DFT code and VASP agreed within 0.05 eV on a centre and 1 point on a share nine times in ten, but another choice of orbitals often changes a share by 10 to 60% of itself, and typically moves a centre by 0.1 eV, or by 0.3 for an early metal's d and 0.7 for a metal's p."}, "notes": ["Our DFT code projects the states on free atoms' orbitals, made orthogonal by Löwdin's method, and our own script averages over energy, so counts and shares are approximate.", "A shell's centre is the mean energy of the middle 80% of its filled states, over all its element's atoms, and its marks are the means around their 10% and 90% points. Its count includes its share of the bonds, so a formally empty shell has one too.", "r²SCAN puts Gd's filled 4f states about 3 eV too high, and its empty ones too low.", "The shares of the highest filled and the lowest empty state are means over any states that are degenerate with them. Those within 0.3 eV can differ, since a flatter band nearby can outweigh that state.", "The rest of the states lies in shells that aren't named, such as most elements' outer s, or in no orbital, as between the atoms. Most metals' empty p shells aren't projected on, so their neighbours' counts and shares take in part of that weight.", "The d shells of Gd and Y are wide enough to take in part of the neighbours' states, so their weight in the filled states can be too high.", "These states are calculated without spin–orbit coupling, which would split Gd 4f and I 5p.", "The remaining notes are on the crystal's structure and ground state.", "The gap of a halide in r²SCAN+rVV10 is typically 25 to 35% too narrow, by our tests.", "With spin–orbit coupling a gap in r²SCAN+rVV10 is usually too narrow, so it needn't be nearer the real one than the gap without.", "r²SCAN+rVV10 can choose the wrong magnetic order, or give one to a crystal that really has none."], "caution": "The crystal's structure or ground state is in some doubt; see the notes after the results.", "structure": {"cell": {"a": 7.535, "b": 13.038, "c": 7.435, "beta": 109.68}, "sites": [["Gd", "2a", 0, 0, 0], ["Y", "2a", 0, 0.6669, 0], ["I", "4c", 0.2401, 0.8322, 0.254], ["I", "4c", 0.2447, 0.6636, 0.7504], ["I", "4c", 0.2483, 0.0048, 0.7499]], "relaxed_in": "r²SCAN+rVV10", "starting_structure": "a calculated one from the Open Quantum Materials Database"}, "values": {"filled_shells": {"Gd 5d": {"electrons_per_atom": 1.8, "centre_eV": null, "lower_mark_eV": null, "upper_mark_eV": -0.9}, "Gd 4f": {"electrons_per_atom": 7.1, "centre_eV": -4.55, "lower_mark_eV": -4.6, "upper_mark_eV": -4.5}, "Y 4d": {"electrons_per_atom": 1.8, "centre_eV": null, "lower_mark_eV": null, "upper_mark_eV": -0.9}, "I 5p": {"electrons_per_atom": 5.3, "centre_eV": -1.4, "lower_mark_eV": -2.5, "upper_mark_eV": -0.4}}, "shares_within_0.3_eV_of_the_valence_band_top_percent": {"I 5p": 96, "Gd 5d": 1, "Y 4d": 1, "Gd 4f": 1, "the rest": 1}, "shares_within_0.3_eV_of_the_conduction_band_bottom_percent": {"Gd 4f": 97, "Y 4d": 1, "I 5p": 1, "the rest": 1}, "shares_of_the_highest_filled_state_percent": {"I 5p": 99, "the rest": 1}, "shares_of_the_lowest_empty_state_percent": {"Gd 4f": 97, "Y 4d": 2, "the rest": 1}, "other_spins_edge_below_the_valence_band_top_eV": 0.06, "other_spins_edge_above_the_conduction_band_bottom_eV": 0.3, "top_and_bottom_have_opposite_spins": true}, "ground_state": {"method": "r²SCAN+rVV10", "program": "our DFT code", "energy_above_hull_meV_per_atom": 3, "magnetic_order": "ferromagnetic", "kind_of_order_is_decided_in_this_method": false}, "notes_on_the_results": {"notes": ["Part of Gd 5d lies far down, among the s bands, which pull its lower mark down to −10.3 eV, and can pull its centre too, which comes out at −2.52 eV, so neither is given as a value.", "Part of Y 4d lies far down, among the s bands, which pull its lower mark down to −9.7 eV, and can pull its centre too, which comes out at −2.39 eV, so neither is given as a value.", "Energies are from the valence-band top, and states are counted down to −12 eV, or −17 for Gd 5d, Y 4d and I 5p. A shell may have gaps between its marks, so its centre is a mean and needn't be a level. Weight in a distant band can pull a mark far out, and the centre too.", "The remaining notes are on the crystal's structure and ground state.", "The magnetic order is undecided, since the lowest states are too close to rank with confidence. The spins lie 7.4 Å or more apart and hardly couple, so they would be paramagnetic at all but the lowest temperatures."]}, "run_times": {"this_property": ["Our DFT code, r²SCAN+rVV10 single point with density of states (8 atoms, 4×4×4 k-mesh, 648-point k-mesh for the density of states, spin-polarised): 4.4 min on 16 vCPUs (Intel Xeon)."]}}